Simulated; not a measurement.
{"formula": "C8H13NO3S", "space_group": "P2_1", "property": "band gap", "method": {"name": "HSE06, without phonons or spin–orbit coupling, but for the values that name the coupling", "program": "dft", "known_error": "In our tests on crystals of molecules or rare-gas atoms, HSE06's gap was 2 to 4.6 eV narrower than our G₀W₀'s and 3.8 narrower than one measured band gap, though 0.3 above one edge of absorption."}, "notes": ["HSE06's band edges were sought on its k-mesh, at points where the ground state's bands lie at or near their edges, and where its own levels pointed to a narrower gap. So a place that symmetry doesn't fix is usually taken from those bands, and is only rough.", "Coordinates of k are in the reciprocal axes of the conventional cell."], "structure": {"cell": {"a": 5.041, "b": 17.544, "c": 5.69, "beta": 107.53}, "sites": [["C", "2a", 0.0595, 0, 0.157], ["C", "2a", 0.1032, 0.0101, 0.8998], ["C", "2a", 0.135, 0.4567, 0.2315], ["C", "2a", 0.1394, 0.6243, 0.2789], ["C", "2a", 0.2116, 0.7991, 0.6301], ["C", "2a", 0.3448, 0.7377, 0.5152], ["C", "2a", 0.4418, 0.193, 0.2867], ["C", "2a", 0.4586, 0.7726, 0.3217], ["H", "2a", 0.0536, 0.5471, 0.7939], ["H", "2a", 0.057, 0.8305, 0.4879], ["H", "2a", 0.1116, 0.7742, 0.7575], ["H", "2a", 0.2452, 0.9854, 0.3065], ["H", "2a", 0.2729, 0.1024, 0.7551], ["H", "2a", 0.2987, 0.9824, 0.9017], ["H", "2a", 0.2886, 0.7979, 0.1758], ["H", "2a", 0.2912, 0.2326, 0.1704], ["H", "2a", 0.3299, 0.152, 0.365], ["H", "2a", 0.3712, 0.839, 0.7315], ["H", "2a", 0.3992, 0.3185, 0.5936], ["H", "2a", 0.4312, 0.2315, 0.7573], ["H", "2a", 0.4562, 0.6631, 0.8308], ["O", "2a", 0.1054, 0.6874, 0.3969], ["O", "2a", 0.2552, 0.4449, 0.4444], ["O", "2a", 0.3536, 0.603, 0.2387], ["N", "2a", 0.1008, 0.084, 0.7958], ["S", "2a", 0.1759, 0.4191, 0.9521]], "relaxed_in": "r²SCAN+rVV10", "starting_structure": "a measured one from the Crystallography Open Database"}, "values": {"band_gap_eV": 5.22, "gap_type": "indirect", "valence_top_at": "near k = (0.21, 0, 0.03)", "conduction_bottom_at": "zone-boundary point k = (0.5, 0, 0)", "least_direct_gap_eV": 5.25, "least_direct_gap_at": "zone-boundary point k = (0.5, 0, 0)", "band_gap_with_spin_orbit_eV": 5.22}, "ground_state": {"method": "r²SCAN+rVV10", "program": "dft", "energy_above_hull_meV_per_atom": 159, "band_gap_eV": 4.11, "magnetic_order": "none"}, "notes_on_the_results": {"notes": ["Spin–orbit coupling doesn't change the gap in r²SCAN on this structure, and so is taken not to change HSE06's.", "The remaining notes are on the crystal's structure and ground state.", "Its volume ends 6% smaller than in the measured structure from which it began. The calculation leaves out thermal and zero-point expansion."]}, "run_times": {"this_property": ["HSE06 single point with band energies (52 atoms, 12 k-points, bands at 7 k-points): 20 s on 16 vCPUs (Intel Xeon).", "r²SCAN single point, 2 runs (52 atoms): 15 s (24 k-points) and 22 s (96 k-points) on 16 vCPUs (Intel Xeon).", "r²SCAN single point with band energies, 3 runs (52 atoms, 24 k-points): from 13 s (bands at 10 k-points) to 21 s (bands at 32 k-points) on 16 vCPUs, summing to 55 s.", "r²SCAN+SOC single point with band energies (52 atoms, 24 k-points, with a search for the band edges over many further k-points): 2.7 min on 16 vCPUs (Intel Xeon).", "Together these used 73 vCPU-minutes.", "Of these, the runs added for a study of the band edges with spin–orbit coupling (methods run: r²SCAN, r²SCAN+SOC) used 68 vCPU-minutes.", "A calculation may also rest on runs that weren't added for it."]}}